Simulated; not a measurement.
{"formula": "Mg2TiRh4In", "space_group": "P4/mmm", "property": "orbital make-up of the electronic states", "method": {"name": "r²SCAN, with Löwdin's projections of the states", "program": "our DFT code", "known_error": "In our tests on 61 crystals, our DFT code and VASP agreed within 0.05 eV on a centre and 1 point on a share nine times in ten, but another choice of orbitals often changes a share by 10 to 60% of itself, and typically moves a centre by 0.1 eV, or by 0.3 for an early metal's d and 0.7 for a metal's p."}, "notes": ["Our DFT code projects the states on free atoms' orbitals, made orthogonal by Löwdin's method, and our own script averages over energy, so counts and shares are approximate.", "A shell's centre is the mean energy of the middle 80% of its filled states, over all its element's atoms, and its marks are the means around their 10% and 90% points. Its count includes its share of the bonds, so a formally empty shell has one too.", "Energies are from the Fermi level, and states are counted down to −12 eV, or −17 for Ti 3d, In 5s and In 5p. A shell may have gaps between its marks, so its centre is a mean and needn't be a level. Weight in a distant band can pull a mark far out, and the centre too.", "Densities of states are of both spins, and are converged to about 5%, except beside narrow peaks and in dips. Those at the Fermi level are averaged over about 0.1 eV, so beside a steep edge they take in its tail.", "The rest of the states lies in shells that aren't named, such as most elements' outer s, or in no orbital, as between the atoms. Most metals' empty p shells aren't projected on, so their neighbours' counts and shares take in part of that weight.", "These states are calculated without spin–orbit coupling, which would split In 5p."], "structure": {"cell": {"a": 4.371, "c": 6.288}, "sites": [["Mg", "1a", 0, 0, 0], ["Mg", "1d", 0.5, 0.5, 0.5], ["Ti", "1b", 0, 0, 0.5], ["Rh", "4i", 0, 0.5, 0.2608], ["In", "1c", 0.5, 0.5, 0]], "relaxed_in": "r²SCAN", "starting_structure": "a calculated one from the Open Quantum Materials Database"}, "values": {"filled_shells": {"Ti 3d": {"electrons_per_atom": 2.7, "centre_eV": -2.62, "lower_mark_eV": -4.1, "upper_mark_eV": -0.7}, "Rh 4d": {"electrons_per_atom": 8.6, "centre_eV": -2.47, "lower_mark_eV": -4.1, "upper_mark_eV": -1.1}, "In 5s": {"electrons_per_atom": 1.2, "centre_eV": -6.53, "lower_mark_eV": -8.1, "upper_mark_eV": -2.5}, "In 5p": {"electrons_per_atom": 2.5, "centre_eV": -3.39, "lower_mark_eV": -5.5, "upper_mark_eV": -0.8}}, "states_at_the_fermi_level_per_eV_per_atom": 0.24, "mean_states_per_eV_per_atom_in_ranges_from_the_fermi_level": {"−1.5 to 0 eV": 0.79, "−0.3 to 0 eV": 0.29, "0 to 0.3 eV": 0.19, "0 to 1.5 eV": 0.51}, "shares_at_the_fermi_level_percent": {"Rh 4d": 50, "Ti 3d": 15, "In 5p": 10, "In 5s": 1, "the rest": 24}, "states_at_the_fermi_level_per_eV_per_atom_of_its_element": {"Ti 3d": 0.29, "Rh 4d": 0.24, "In 5s": 0.013, "In 5p": 0.19}}, "ground_state": {"method": "r²SCAN", "program": "our DFT code", "energy_above_hull_meV_per_atom": 0, "magnetic_order": "none"}, "notes_on_the_results": {"notes": ["Within 1.5 eV of the Fermi level the density of states, per eV and atom and averaged over about 0.1 eV, is highest (1.73) at the lower end of that range. Within 1.5 eV of the Fermi level it is lowest (0.18) at +0.20 eV."]}, "run_times": {"this_property": ["Our DFT code, r²SCAN single point with density of states (8 atoms, 384 k-points, 2,475-point k-mesh for the density of states): 13 s on 16 vCPUs (AMD EPYC)."]}}